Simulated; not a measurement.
{"formula": "Ti2MnGa2", "space_group": "P4/mbm", "property": "Bader charges", "method": {"name": "r²SCAN, with Bader's analysis of the density", "program": "our DFT code", "known_error": "In our tests on over 100 crystals, our DFT code's and VASP's mean charges of an element differed by 0.01 e in the median, and by about 0.3 e at most, in perchlorates, where our DFT code's match a calculation with all the electrons."}, "notes": ["A Bader charge is not an oxidation state: in a salt it's usually smaller, and in an alloy it also counts how the atoms share the space.", "Our own script averages the atoms' charges, and gives any maximum of the density on a bond between two like atoms of a non-metal or metalloid to those atoms.", "Electrons between the atoms, as in an electride, count as an atom's unless the density has a maximum there.", "The remaining notes are on the crystal's structure and ground state.", "r²SCAN can give a metal moments that are too large, or that the real one lacks, and can choose the wrong order."], "structure": {"cell": {"a": 6.638, "c": 3.59}, "sites": [["Ti", "4g", 0.1675, 0.6675, 0], ["Mn", "2b", 0, 0, 0.5], ["Ga", "4h", 0.366, 0.866, 0.5]], "relaxed_in": "r²SCAN", "starting_structure": "a calculated one from the Alexandria database"}, "values": {"mean_charges_e": {"Ti": 1.21, "Mn": 0.04, "Ga": -1.23}, "mean_basin_volumes_Å3": {"Ti": 11.7, "Mn": 16.5, "Ga": 19.6}}, "ground_state": {"method": "r²SCAN", "program": "our DFT code", "energy_above_hull_meV_per_atom": 39, "magnetic_order": "ferrimagnetic"}, "run_times": {"this_property": ["Our DFT code, r²SCAN single point with Bader charges (10 atoms, 576 k-points, spin-polarised): 21 s on 16 vCPUs (AMD EPYC)."]}}